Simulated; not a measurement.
{"material": "amorphous SiO₂/largely crystalline HfO₂ with an oxide layer of 75% Te and 25% Zr", "family": "dipole layers between amorphous silica and largely crystalline hafnia", "design": {"dopant": "Te", "codopant": "Zr", "share": 25}, "added_cations_1e14_per_cm2": {"Te": 5.44, "Zr": 1.81}, "method": "Learned potentials made this structure. NEP89 quenched the two films, and PET-MAD relaxed them, and then, with every mass set to 25 u, melted the middle of the stack at 5000 K, held it at 3200 K for 4.5 ps, cooled it to 1400 K in 9 ps and then to 100 K, and relaxed it. r²SCAN at 500 eV (PAW, Γ point, dipole correction) then relaxed it for up to 12 steps, towards 0.12 eV/Å. Atoms tagged 0 stayed where the potentials put them, and those tagged 2 moved as one body. The undoped stacks' and crystalline oxides' values were calculated beforehand in the DFT code, with the same PAW files. A threshold shift is the vacuum step of a blank, which is the same stack with a layer of HfO₂, less this stack's.", "check_against_measurements": "This method missed its check: for six elements, differences between mean shifts were 0.32 V off, where 0.25 was allowed and predicting no change gives 0.44. That supports a large change's direction, and not its size. The other quantities are unchecked. No measured shift was compared for Te. No measured shift was compared for Zr.", "limits": "There is no silicon channel, gate metal or fixed charge, and the layer was put at the interface by hand. The potentials have no explicit long-range electrostatics. PET-MAD's energies favour large dipoles more than r²SCAN's do, so it probably exaggerates differences between layers. The slab's free faces can set its gap. The melt's height is fixed by an assumed volume for each oxide, which the added thickness mostly repeats.", "note": "This is one small glass. Its step scatters from glass to glass by 0.6 to 1.2 V, depending on the layer, so only the mean of many is a prediction. A state's shares are as the DFT code divides it among the atoms, and another division would give other shares.", "zero_of_the_shifts": "The blank only adds HfO₂ to HfO₂, which should shift nothing, yet its vacuum step lies 0.26 ± 0.05 V from that of the stack with no layer, for an unknown cause. So the zero of these shifts is unsure by about that much, and those from the blank were mostly more negative than the measured ones.", "threshold_shift_of_all_cells_V": {"mean": -0.697, "standard_error": 0.067, "cells": 126, "mean_from_the_stack_with_no_layer": -0.439}, "r2SCAN": {"vacuum_step_hafnia_less_silica_eV": -0.786, "slab_gap_eV": 3.347, "highest_filled_state_shares": {"Si": 0.0, "O": 0.95, "Hf": 0.04, "Zr": 0.0, "Te": 0.0}, "lowest_empty_state_shares": {"Si": 0.01, "O": 0.44, "Hf": 0.05, "Zr": 0.01, "Te": 0.49}, "threshold_shift_V": -1.08, "largest_force_left_eV_per_angstrom": 0.105, "dopants": {"Te": {"effective_coordination_number": 3.2, "oxygen_bond_angstrom": 1.923, "share_of_its_oxygens_on_Si": 0.3, "share_of_its_oxygens_on_Hf": 0.5}, "Zr": {"effective_coordination_number": 4.57, "oxygen_bond_angstrom": 2.031, "share_of_its_oxygens_on_Si": 0.3, "share_of_its_oxygens_on_Hf": 0.4}}, "Si_O_Si_bridges": 43, "oxygens_on_one_Si": 10, "O_O_bonds": 0}, "structure_from_the_learned_potentials": {"cell_angstrom": [10.5, 10.5, 30.0], "elements": "Si O O O O Si O Si O O O O O O O O Si O O O O Si Si O Si Si Si Si O O O O O O O O O Si O O O Si Si O O O Si O Si Si Si Si O O Si O O O O O O O Si Si O O Si Si O Si O O O O O O O Hf O O O O O O Hf Hf Hf Hf Hf Hf Hf O O Hf Hf Hf Hf Hf Hf Hf Hf Hf Hf O O O O O Hf O O O Hf O O Hf O O O O O O O O O O O O O Hf O O Hf O O O O O Hf O O O O O O O Zr O O Te O O Te O O O Te O O Zr O O O Te Te O O Te", "tags": "000001100110010111111111100010001000000110111110011101001001010011111110221112121112121112222121111112212212211121221112221222122211222211122112111111111111111111111111", "positions_angstrom": [[9.438, 1.567, 7.389], [3.667, 6.087, 7.548], [10.252, 8.343, 5.768], [7.912, 2.169, 7.542], [0.241, 3.894, 8.67], [0.514, 9.13, 11.674], [5.383, 0.092, 13.653], [0.986, 3.529, 7.297], [6.335, 0.138, 7.303], [6.862, 6.025, 11.65], [6.631, 1.405, 11.851], [3.45, 8.221, 9.072], [4.907, 9.695, 5.412], [1.531, 2.22, 10.549], [9.073, 8.654, 8.268], [3.024, 4.126, 11.418], [1.94, 5.237, 11.859], [6.245, 3.719, 10.821], [0.793, 5.431, 10.746], [3.772, 8.527, 13.572], [2.142, 8.864, 11.563], [6.189, 7.156, 10.703], [6.282, 1.395, 13.443], [2.851, 6.514, 12.151], [10.094, 4.938, 9.756], [6.342, 1.71, 7.659], [2.511, 9.424, 8.482], [1.383, 8.343, 5.972], [0.055, 8.99, 13.202], [2.467, 2.821, 7.419], [5.47, 8.047, 7.352], [5.261, 2.635, 6.842], [7.612, 4.069, 13.101], [9.355, 0.16, 6.608], [1.267, 4.969, 6.623], [10.402, 2.577, 6.533], [9.43, 6.233, 9.008], [3.481, 10.419, 5.823], [10.253, 1.352, 8.783], [1.855, 10.414, 9.494], [5.452, 6.464, 9.43], [2.72, 5.62, 6.302], [4.94, 9.247, 14.418], [8.87, 4.341, 10.692], [5.974, 1.709, 9.224], [4.962, 7.996, 11.403], [2.802, 2.534, 11.494], [7.583, 8.795, 6.023], [6.082, 9.27, 6.488], [5.756, 2.175, 10.725], [3.446, 8.015, 12.096], [9.035, 7.734, 9.577], [2.229, 6.995, 5.538], [0.07, 0.139, 11.223], [9.071, 9.065, 6.679], [2.196, 9.582, 5.253], [8.917, 1.864, 16.995], [1.453, 8.596, 7.578], [3.56, 4.339, 5.635], [7.52, 7.951, 10.182], [3.37, 10.364, 7.464], [10.157, 8.144, 10.688], [4.518, 7.212, 8.361], [3.714, 2.834, 6.322], [7.552, 1.509, 14.4], [6.904, 4.085, 15.657], [0.438, 8.925, 14.777], [7.476, 4.512, 11.53], [4.518, 9.604, 15.91], [0.727, 0.94, 9.991], [4.186, 1.871, 11.05], [3.457, 1.497, 5.392], [0.291, 9.754, 22.72], [3.795, 1.98, 22.928], [0.362, 6.288, 19.205], [7.495, 9.279, 16.659], [9.938, 9.025, 18.812], [7.294, 0.508, 24.309], [5.592, 8.684, 21.084], [7.29, 9.754, 22.722], [7.609, 0.524, 18.842], [3.923, 2.743, 19.259], [2.0, 3.261, 20.994], [5.542, 6.915, 24.74], [7.214, 4.606, 20.639], [3.793, 0.506, 24.308], [8.959, 2.158, 19.433], [5.705, 7.165, 19.213], [2.21, 7.181, 19.367], [2.042, 8.345, 23.205], [9.042, 3.098, 23.224], [9.04, 4.472, 24.694], [2.043, 1.658, 24.744], [8.972, 7.169, 19.421], [5.542, 8.345, 23.204], [0.205, 10.014, 20.475], [1.786, 2.118, 18.895], [7.371, 9.871, 20.622], [9.097, 10.285, 17.386], [3.849, 4.38, 20.664], [3.838, 9.841, 20.505], [7.291, 5.764, 24.319], [3.791, 5.765, 24.319], [2.106, 0.521, 20.26], [9.041, 6.914, 24.74], [5.54, 9.719, 24.672], [2.281, 3.792, 17.414], [2.04, 4.472, 24.693], [5.543, 3.097, 23.225], [5.554, 3.39, 21.209], [7.166, 3.117, 19.21], [0.011, 0.887, 18.852], [0.292, 5.764, 24.318], [4.058, 4.779, 15.395], [3.79, 4.505, 22.74], [0.293, 0.508, 24.308], [1.908, 8.562, 20.876], [0.135, 3.418, 19.078], [1.863, 8.128, 17.626], [0.291, 4.506, 22.738], [5.542, 4.473, 24.693], [7.292, 4.507, 22.738], [3.845, 5.651, 18.599], [0.292, 1.983, 22.929], [9.045, 9.717, 24.673], [2.041, 6.914, 24.738], [5.621, 0.721, 20.519], [3.792, 7.228, 22.923], [0.291, 7.228, 22.921], [9.042, 8.344, 23.205], [9.022, 3.331, 21.095], [9.075, 8.564, 21.092], [2.044, 3.097, 23.225], [9.043, 1.657, 24.746], [7.292, 7.228, 22.922], [7.294, 1.982, 22.93], [9.047, 0.661, 20.905], [2.243, 5.722, 20.78], [0.346, 4.734, 20.64], [5.545, 1.657, 24.747], [2.043, 9.72, 24.673], [5.411, 5.813, 20.687], [7.284, 8.415, 19.222], [3.787, 9.753, 22.72], [9.944, 9.774, 15.712], [1.891, 9.475, 15.124], [2.802, 9.758, 16.884], [9.938, 4.603, 15.684], [4.252, 0.072, 18.568], [5.828, 4.494, 14.178], [10.296, 2.378, 14.141], [5.815, 7.089, 17.112], [5.57, 1.536, 18.763], [5.263, 2.703, 13.789], [2.123, 1.079, 17.249], [0.201, 7.292, 15.03], [1.454, 3.165, 14.363], [9.157, 6.847, 17.287], [6.164, 8.162, 14.436], [8.649, 2.895, 15.341], [2.382, 2.12, 13.033], [1.201, 4.703, 13.234], [9.054, 5.788, 20.906], [7.216, 7.57, 15.948], [0.227, 6.113, 16.539], [7.357, 5.897, 19.067], [3.942, 8.222, 19.276], [4.081, 4.225, 17.246]]}, "structure_after_r2SCAN": {"cell_angstrom": [10.5, 10.5, 30.0], "elements": "Si O O O O Si O Si O O O O O O O O Si O O O O Si Si O Si Si Si Si O O O O O O O O O Si O O O Si Si O O O Si O Si Si Si Si O O Si O O O O O O O Si Si O O Si Si O Si O O O O O O O Hf O O O O O O Hf Hf Hf Hf Hf Hf Hf O O Hf Hf Hf Hf Hf Hf Hf Hf Hf Hf O O O O O Hf O O O Hf O O Hf O O O O O O O O O O O O O Hf O O Hf O O O O O Hf O O O O O O O Zr O O Te O O Te O O O Te O O Zr O O O Te Te O O Te", "tags": "000001100110010111111111100010001000000110111110011101001001010011111110221112121112121112222121111112212212211121221112221222122211222211122112111111111111111111111111", "positions_angstrom": [[9.438, 1.567, 7.389], [3.667, 6.087, 7.548], [10.252, 8.343, 5.768], [7.912, 2.169, 7.542], [0.241, 3.894, 8.67], [0.537, 9.082, 11.682], [5.551, -0.114, 13.7], [0.986, 3.529, 7.297], [6.335, 0.138, 7.303], [6.846, 5.964, 11.632], [6.623, 1.264, 11.81], [3.45, 8.221, 9.072], [4.907, 9.695, 5.412], [1.518, 2.193, 10.561], [9.073, 8.654, 8.268], [3.012, 4.093, 11.414], [1.916, 5.187, 11.872], [6.233, 3.638, 10.86], [0.77, 5.401, 10.76], [3.799, 8.47, 13.567], [2.168, 8.84, 11.55], [6.193, 7.114, 10.701], [6.373, 1.22, 13.422], [2.805, 6.478, 12.172], [10.081, 4.929, 9.753], [6.342, 1.71, 7.659], [2.511, 9.424, 8.482], [1.383, 8.343, 5.972], [0.115, 8.841, 13.207], [2.467, 2.821, 7.419], [5.47, 8.047, 7.352], [5.261, 2.635, 6.842], [7.635, 3.995, 13.078], [9.355, 0.16, 6.608], [1.267, 4.969, 6.623], [10.402, 2.577, 6.533], [9.43, 6.233, 9.008], [3.481, 10.419, 5.823], [10.253, 1.352, 8.783], [1.84, 10.403, 9.492], [5.461, 6.448, 9.411], [2.72, 5.62, 6.302], [5.001, 9.072, 14.451], [8.848, 4.308, 10.657], [5.961, 1.692, 9.215], [4.956, 7.933, 11.398], [2.797, 2.498, 11.498], [7.583, 8.795, 6.023], [6.082, 9.27, 6.488], [5.748, 2.1, 10.733], [3.445, 7.964, 12.101], [9.04, 7.728, 9.576], [2.229, 6.995, 5.538], [0.078, 0.097, 11.246], [9.071, 9.065, 6.679], [2.196, 9.582, 5.253], [8.971, 1.529, 17.053], [1.453, 8.596, 7.578], [3.56, 4.339, 5.635], [7.527, 7.916, 10.196], [3.37, 10.364, 7.464], [10.168, 8.127, 10.677], [4.518, 7.212, 8.361], [3.714, 2.834, 6.322], [7.682, 1.355, 14.321], [7.022, 3.83, 15.675], [0.443, 8.667, 14.79], [7.469, 4.46, 11.52], [4.571, 9.425, 15.939], [0.71, 0.916, 10.006], [4.175, 1.825, 11.049], [3.457, 1.497, 5.392], [0.333, 9.313, 22.748], [3.837, 1.54, 22.956], [0.405, 5.874, 19.218], [7.542, 8.934, 16.694], [9.978, 8.634, 18.841], [7.336, 0.067, 24.336], [5.624, 8.247, 21.089], [7.332, 9.313, 22.749], [7.688, 0.124, 18.884], [3.986, 2.307, 19.298], [2.047, 2.84, 21.01], [5.584, 6.474, 24.767], [7.245, 4.207, 20.666], [3.835, 0.066, 24.335], [8.996, 1.767, 19.486], [5.742, 6.795, 19.268], [2.257, 6.754, 19.389], [2.084, 7.904, 23.232], [9.085, 2.658, 23.252], [9.083, 4.032, 24.721], [2.086, 1.217, 24.772], [9.012, 6.763, 19.44], [5.585, 7.904, 23.232], [0.24, 9.602, 20.521], [1.823, 1.706, 18.932], [7.424, 9.463, 20.653], [9.16, 9.932, 17.449], [3.892, 3.957, 20.703], [3.853, 9.411, 20.545], [7.334, 5.324, 24.346], [3.834, 5.324, 24.346], [2.139, 0.104, 20.306], [9.084, 6.473, 24.767], [5.583, 9.278, 24.699], [2.361, 3.364, 17.452], [2.082, 4.032, 24.721], [5.586, 2.656, 23.253], [5.594, 2.972, 21.235], [7.203, 2.722, 19.249], [0.049, 0.491, 18.906], [0.334, 5.323, 24.345], [4.116, 4.529, 15.479], [3.832, 4.064, 22.767], [0.335, 0.067, 24.335], [1.968, 8.139, 20.906], [0.179, 3.011, 19.117], [1.863, 7.701, 17.647], [0.333, 4.065, 22.765], [5.584, 4.032, 24.72], [7.335, 4.066, 22.766], [3.876, 5.258, 18.605], [0.335, 1.542, 22.956], [9.087, 9.276, 24.7], [2.083, 6.473, 24.765], [5.675, 0.302, 20.553], [3.835, 6.788, 22.95], [0.333, 6.787, 22.948], [9.085, 7.903, 23.232], [9.064, 2.924, 21.131], [9.124, 8.139, 21.114], [2.086, 2.656, 23.252], [9.085, 1.216, 24.774], [7.334, 6.787, 22.949], [7.336, 1.542, 22.958], [9.091, 0.244, 20.962], [2.286, 5.306, 20.805], [0.386, 4.326, 20.671], [5.587, 1.216, 24.774], [2.086, 9.279, 24.7], [5.429, 5.401, 20.702], [7.331, 8.025, 19.247], [3.83, 9.312, 22.747], [9.961, 9.534, 15.716], [1.918, 9.075, 15.217], [2.861, 9.35, 16.956], [10.037, 4.331, 15.679], [4.268, -0.31, 18.628], [5.942, 4.279, 14.224], [10.379, 2.169, 14.169], [5.804, 6.806, 17.152], [5.582, 1.131, 18.815], [5.358, 2.512, 13.805], [2.133, 0.635, 17.307], [0.119, 7.044, 15.014], [1.464, 3.089, 14.372], [9.202, 6.498, 17.299], [6.151, 7.901, 14.479], [8.76, 2.605, 15.433], [2.406, 2.077, 13.034], [1.175, 4.606, 13.225], [9.093, 5.376, 20.918], [7.185, 7.264, 15.976], [0.286, 5.882, 16.521], [7.379, 5.515, 19.092], [3.962, 7.839, 19.262], [4.138, 3.866, 17.26]]}, "run_times": ["melt and quench of 2 cells with the learned potential PET-MAD, 64 runs (168 atoms): 2,189 to 7,628 s each on 4 vCPUs (AMD EPYC, Intel Xeon).", "r²SCAN relaxation, 128 runs (168 atoms): 124 to 956 s each on 16 vCPUs (AMD EPYC, Intel Xeon).", "HSE06 single point, 3 runs (168 atoms): 392 to 545 s each on 16 vCPUs (AMD EPYC)."]}